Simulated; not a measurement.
{"title": "A matched pair for the selective deposition of Mo: MoO₂Cl₂, with SiMe₃(NMe₂) as the inhibitor, on Ru(10-10) and on HfO₂", "precursor": "MoO₂Cl₂ [dichlorodioxomolybdenum]", "inhibitor": "SiMe₃(NMe₂) [(dimethylamino)trimethylsilane]", "co-reactant": "H₂ [hydrogen]", "series": ["Selective deposition: MoO₂Cl₂ [dichlorodioxomolybdenum], after SiMe₃(NMe₂) [(dimethylamino)trimethylsilane], on two surfaces. The first is each member in turn, and the second is amorphous HfO₂ with 6.7 OH per nm²"], "method": "Plane-wave PAW DFT, on periodic slabs. Learned potentials quenched any glass and proposed the poses and paths, and r²SCAN+rVV10 refined the lowest, so it gives the structures, bond lengths and charges. The other functionals' energies are single points on those structures, with hybrids only where the slab has a gap. A lower pose or path may exist, and only a few sorts of first reaction were searched. On a layer those were up to three sorts at what is left of the surface, and one attack on the inhibitor.", "known_errors": "Such calculations failed our test of whether they predict a measured selectivity. A kinetic rule, which we fixed beforehand, turned their energies into a call of growth on one surface, on the other, or with no selectivity. It was right for 22 of 50 published cases (44%), where always saying “no selectivity” is right for 25. Of the 25 selective cases it got 6 and had 3 backwards, and it called 9 of the other 25 selective. Where all the functionals agreed it was right for 19 of 38. On 24 further cases it got 11, as does that same guess. This tests the slabs, the energies and that rule together, and says nothing of any one energy's accuracy. The simpler comparisons of rates that are given here weren't tested themselves, and neither they nor the methods' agreement should be read as a forecast of whether or where a film grows. Each surface is one small, ideal patch, which is taken to stay as it is. A rate is that of the most reactive site that was found, however scarce, so a face with few such sites can seem as reactive as one with many. Steps, grain boundaries, dirt, later reactions, the precursor's decomposition in the gas and the growth of nuclei are left out, so a ratio of first steps' rates isn't a film's selectivity. This method's transition states missed our check against measurements: r²SCAN+rVV10 put 18 of 19, mostly of small molecules on silicon and metals, lower against the gas than experiments do, and was off by 0.38 eV on average (76% of their mean size, or 3.7 decades in a rate at 250 °C), and rev-vdW-DF2 by 0.30 eV (59%). A second check judged r²SCAN+rVV10's mean errors by pass marks that we fixed beforehand. Its measurements are mostly of small molecules, and its desorptions mostly of weakly bound ones, near 200 K. The 55 free-energy barriers to desorption from metals were 22% off, mostly too high, which passes, but is no better than guessing one value for all (rev-vdW-DF2 was 30% off, mostly too low, and misses). Without Au and Ag r²SCAN+rVV10's error is 32%, which would miss. The 31 on bare oxides and graphite were 18% off, which passes (rev-vdW-DF2 was 29% off, and misses). The 20 prefactors of desorption were 1.5 decades off, mostly too high, which only just passes, but is no better than guessing one value for all. The 16 free-energy barriers to a first reaction on metals were 26% off, mostly too low, which misses (rev-vdW-DF2 was 26% off, mostly too low, and misses). The 14 free-energy barriers to a layer's decomposition on metals were 51% off, mostly too high, which misses, and is no better than guessing one value for all (rev-vdW-DF2 was 50% off, and misses). The worst was four times too high, in a perfect layer that left its fragments no free site, and 3 more layers gave no value. The 10 chances that a precursor reacts at a collision were 4.2 decades off, too high in 8, which misses, and is no better than guessing one value for all (rev-vdW-DF2 was 4.0 decades off, too high in 8, and misses). About half of those references are our estimates from the dose that saturates a face, whereas the calculation is for its best site. The 12 chances that H₂ or CH₄ reacts at a collision with a metal were 1.6 decades off, too high in 12, which passes (rev-vdW-DF2 was 1.0 decades off, too high in 10, and passes). The 43 full layers' densities were 27% off, which misses. On metals the outcome was right for 42 of 43 molecules that react on heating, and 18 of 27 that leave whole, which misses. Another 5 of its slowest cases hadn't ended. No rate was checked for a precursor of Mo, Ru or Hf, on a native oxide, or for any precursor on a layer.", "definitions": "Energies are electronic ones, in eV, with no zero-point term. A binding energy, a top and a reaction energy count from the surface and the molecule apart, and are negative where they lie lower. A reaction's top is its highest saddle, or what stands in for one, and its products may lie higher still. Its barrier is that top above the whole molecule's bound state, as it's given. No barrier was searched between that state and the gas or a path's start, so the desorption barrier is taken as the binding's size. A reaction's values are those of the site where its path was followed, and its product may lie lower at another. A table of the fastest reaction's rates takes each method's own fastest at each temperature. But on a layer each reaction's way in from the gas was followed too, and gives the top where it's the harder step. A layer's loss counts from the intact layer, with any co-reactant apart. It's that of one of the better-held molecules, so a weaker one may go sooner, and the last ones later. A method that has no value for it is given r²SCAN+rVV10's in the fates. Those and the uptakes are a freshly dosed layer's, before any co-reactant. A star marks what is bound to the surface, and ·H a molecule or ligand that has taken up a hydrogen.", "rates": {"about": "Rates are by transition-state theory, from each named method's energies on r²SCAN+rVV10's structures, with a value for each temperature. The spread is the range of the methods' logarithms. rev-vdW-DF2 and optB88-vdW are close kin, so their agreement shows little. Gases are ideal, with their translation, rigid rotation, symmetry number and spin. Calculated vibrations are r²SCAN+rVV10's harmonic ones, of the whole molecule and of the surface's light atoms that it engages. A small imaginary one counts as real, and any under 50 cm⁻¹ is raised to that. Vibrations from the clean face are r²SCAN+rVV10's harmonic ones for the same sort of state without the inhibitor, so they leave out any entropy that crowding takes. Estimated vibrations come from a rule of ours, which turns a gas's rigid motions into soft vibrations and is fitted to calculated ones, so their prefactors are only typical ones. On 919 calculated states, most of them outside that fit, it misses the free energy's thermal part by 12% on average (about 13-fold in a rate at 280 °C), and by far more with bulky ligands, so it's shifted to match a like calculated state where there is one. Every site is taken to cover 0.2 nm², to match the calculated one, to ignore its neighbours and to trap each molecule that strikes it while it's empty. Desorption follows from that by detailed balance. “At once” marks a constant over kT/h, about 10¹³ s⁻¹, where this theory fails and no spread is given. A reaction's rate is how fast an unreacted site is converted for good, if that were its only reaction. A product can fall back until its by-product leaves, or until a further step uses it up, which is assumed to take a second. Only the time that a site spends unreacted is counted, so a rate can exceed that step's. A layer's group that leaves as a molecule counts as lost only once it's in the gas. An H atom that splits off an arriving molecule on a metal is assumed not to return. The rate includes the wait for a molecule, so it can't exceed the collisions, and methods that all reach that limit may still differ on the barrier. Tunnelling, other conformers and a weakly bound molecule's free gliding are left out, so the spread isn't the whole error. These are single steps on an ideal face, and not rates of growth.", "celsius": [250, 400, 550], "pressures_Pa": {"precursor": 10, "inhibitor": 100, "co-reactant": 100}}, "surfaces": {"Ru(10-10)": {"is": "bare Ru(10-10)", "note": "In r²SCAN+rVV10 this slab is slightly lower with weak magnetic moments, which are probably an artefact of the functional.", "work_function_eV": {"r²SCAN+rVV10": 4.86}}, "HfO₂": {"is": "amorphous HfO₂ with 6.7 OH per nm²", "note": "This is one patch of 1.2 nm² of one glass, whose sites differ from each other and from other patches'.", "slab's_band_edges_from_the_vacuum_eV": {"r²SCAN+rVV10": {"highest_filled": -5.69, "lowest_empty": -1.4}, "HSE06-D3(BJ)": {"highest_filled": -6.39, "lowest_empty": -1.07}}}}, "precursor_on_the_clean_surfaces": {"Ru(10-10)": {"cell": "0.92 nm², 64 atoms before the gas, 3×3 k-points and 540 eV", "whole_molecule": {"held_by": "4 bonds between its Mo and the face's Ru, 4 bonds between its O and the face's Ru and 4 bonds between its Cl and the face's Ru", "shortest_distances_Å": {"its Mo to the face's Ru": 2.55, "its O to the face's Ru": 1.99, "its Cl to the face's Ru": 2.49}, "its_most_stretched_bond": "Mo–Cl, by 15%", "bader_charge_of_the_bound_molecule_e": -1.48, "binding_energy_eV": {"r²SCAN+rVV10": -4.79, "rev-vdW-DF2": -4.43, "optB88-vdW": -4.32, "spread": "0.47 eV (10%)"}, "vibrations": "calculated", "desorption": {"log10_prefactor_per_second_at_400_C": 17.6, "log10_rate_constant_per_second": {"r²SCAN+rVV10": [-27.4, -17.3, -11.0], "rev-vdW-DF2": [-23.9, -14.6, -8.8], "optB88-vdW": [-22.9, -13.8, -8.1], "spread": [4.5, 3.5, 2.9]}}}, "fastest_reaction_by_r²SCAN+rVV10_at_400_C": {"equation": "MoO₂Cl₂ → MoO₂Cl* + Cl*", "doubts": ["Some of these results are doubtful; see the notes after them."], "sort": "scission of its Mo–Cl bond", "bader_charge_of_the_gas's_atoms_at_its_end_e": -1.08, "reaction_energy_eV": {"r²SCAN+rVV10": -4.47, "rev-vdW-DF2": -4.05, "optB88-vdW": -3.96, "spread": "0.51 eV (11%)"}, "vibrations": "calculated", "notes_on_the_results": {"doubts": ["No barrier was found on the path to its product. By r²SCAN+rVV10 at 400 °C its product mostly falls back, so its rate rests on the assumed further step, and would be higher if that is quicker, as when its parts move apart on the metal or one of them desorbs."]}}, "log10_rate_of_the_fastest_reaction_per_site_per_second": {"r²SCAN+rVV10": [-2.9, -2.2, -1.7], "rev-vdW-DF2": [-3.4, -2.6, -2.1], "optB88-vdW": [-3.3, -2.5, -2.0], "spread": [0.5, 0.4, 0.4]}, "other_reactions": [{"equation": "MoO₂Cl₂ → MoOCl₂* + O*", "doubts": ["Some of these results are doubtful; see the notes after them."], "r²SCAN+rVV10": {"reaction_energy_eV": -4.32}, "notes_on_the_results": {"doubts": ["At 400 °C its product mostly falls back.", "One of its bonds parts where no saddle was located, so its saddle is that of another stage.", "Its reaction energy is that of a lower form of the product, to which no way was calculated."]}}]}, "HfO₂": {"cell": "1.19 nm², 105 atoms before the gas, 1×1 k-points and 540 eV", "doubts": ["Some of these results are doubtful; see the notes after them."], "whole_molecule": {"held_by": "2 bonds between its Mo and the face's O, 1 bond between its O and the face's Hf, 1 hydrogen bond between its Cl and the face's H and 1 hydrogen bond between its O and the face's H", "shortest_distances_Å": {"its Mo to the face's O": 2.07, "its O to the face's Hf": 2.21, "its Cl to the face's H": 2.14}, "its_most_stretched_bond": "Mo–Cl, by 9%", "bader_charge_of_the_bound_molecule_e": -0.22, "binding_energy_eV": {"r²SCAN+rVV10": -1.92, "rev-vdW-DF2": -1.5, "optB88-vdW": -1.7, "HSE06-D3(BJ)": -1.88, "ωB97M-V": -1.86, "spread": "0.42 eV (22%)"}, "vibrations": "calculated", "desorption": {"log10_prefactor_per_second_at_400_C": 18.1, "log10_rate_constant_per_second": {"r²SCAN+rVV10": [0.8, 4.7, 7.1], "rev-vdW-DF2": [4.8, 7.8, 9.7], "optB88-vdW": [3.0, 6.4, 8.5], "HSE06-D3(BJ)": [1.3, 5.0, 7.4], "ωB97M-V": [1.4, 5.1, 7.5], "spread": [4.0, 3.1, 2.6]}}}, "fastest_reaction_by_r²SCAN+rVV10_at_400_C": {"equation": "O–H* + MoO₂Cl₂ → O–MoO₂Cl* + HCl", "doubts": ["Some of these results are doubtful; see the notes after them."], "sort": "exchange of its Cl with the face's O–H", "lengths_at_its_top_Å": {"O–H, parting": 1.37, "H–Cl, forming": 1.44, "Mo–O, forming": 1.89}, "barrier_eV": {"r²SCAN+rVV10": 0.59, "rev-vdW-DF2": 0.48, "optB88-vdW": 0.54, "HSE06-D3(BJ)": 0.46, "ωB97M-V": 0.71, "spread": "0.25 eV (42%)"}, "reaction_energy_with_the_by_product_in_the_gas_eV": {"r²SCAN+rVV10": -1.02, "rev-vdW-DF2": -0.77, "optB88-vdW": -0.89, "HSE06-D3(BJ)": -1.1, "ωB97M-V": -1.01, "spread": "0.33 eV (32%)"}, "the_same_with_the_product_settled_to_a_lower_form_which_the_rates_do_not_use_eV": {"r²SCAN+rVV10": -1.22, "rev-vdW-DF2": -0.93, "optB88-vdW": -1.05, "HSE06-D3(BJ)": -1.31, "ωB97M-V": -1.21, "spread": "0.38 eV (31%)"}, "desorption_barrier_of_the_by_product_eV": {"r²SCAN+rVV10": 0.36, "rev-vdW-DF2": 0.33, "optB88-vdW": 0.36, "HSE06-D3(BJ)": 0.38, "ωB97M-V": 0.28, "spread": "0.10 eV (28%)"}, "vibrations": "calculated", "log10_prefactor_per_second_at_400_C": 12.4, "notes_on_the_results": {"doubts": ["An approximate top stands in for its transition state, so its rate is rough.", "Its top is a saddle that a separate search of ours found, and wasn't converged again here."]}}, "log10_rate_of_the_fastest_reaction_per_site_per_second": {"r²SCAN+rVV10": [4.2, 4.2, 4.1], "rev-vdW-DF2": [4.2, 4.2, 4.0], "optB88-vdW": [4.2, 4.2, 4.1], "HSE06-D3(BJ)": [4.2, 4.2, 4.1], "ωB97M-V": [4.2, 4.2, 4.1], "spread": [0.0, 0.0, 0.1]}, "other_reactions": [{"equation": "MoO₂Cl₂ → MoO₂Cl* + Cl*", "doubts": ["Some of these results are doubtful; see the notes after them."], "r²SCAN+rVV10": {"reaction_energy_eV": -1.87}, "notes_on_the_results": {"doubts": ["At 400 °C its product mostly falls back.", "One of its bonds parts where no saddle was located, so its saddle is that of another stage.", "Its saddle is very loose, or another motion's."]}}, {"equation": "O–H* + MoO₂Cl₂ → O–MoOCl₂(OH)*", "doubts": ["Some of these results are doubtful; see the notes after them."], "r²SCAN+rVV10": {"reaction_energy_eV": -1.96}, "notes_on_the_results": {"doubts": ["At 400 °C its product mostly falls back.", "Its reaction energy is that of a lower form of the product, to which no way was calculated."]}}], "notes_on_the_results": {"doubts": ["D3's coefficients for Mo switch near these structures, by a step of about 0.09 eV for each such atom, so HSE06-D3(BJ)'s values are less sure."]}}}, "inhibitor_on_the_clean_surfaces": {"Ru(10-10)": {"cell": "0.92 nm², 64 atoms before the gas, 3×3 k-points and 510 eV", "whole_molecule": {"held_by": "1 bond between its N and the face's Ru", "shortest_distances_Å": {"its N to the face's Ru": 2.3}, "its_most_stretched_bond": "Si–N, by 5%", "bader_charge_of_the_bound_molecule_e": 0.03, "binding_energy_eV": {"r²SCAN+rVV10": -1.87, "rev-vdW-DF2": -1.58, "optB88-vdW": -1.63, "spread": "0.29 eV (16%)"}, "vibrations": "calculated", "desorption": {"log10_prefactor_per_second_at_400_C": 18.7, "log10_rate_constant_per_second": {"r²SCAN+rVV10": [1.5, 5.3, 7.8], "rev-vdW-DF2": [4.2, 7.5, 9.5], "optB88-vdW": [3.8, 7.2, 9.3], "spread": [2.7, 2.2, 1.7]}}}, "fastest_reaction_by_r²SCAN+rVV10_at_400_C": {"equation": "SiMe₃(NMe₂) → C₅H₁₄NSi* + H*, by C–H scission", "doubts": ["Some of these results are doubtful; see the notes after them."], "sort": "scission of one of its C–H bonds", "lengths_at_its_top_Å": {"C–H, parting": 1.49}, "bader_charge_of_the_gas's_atoms_at_its_end_e": -0.53, "barrier_eV": {"r²SCAN+rVV10": 0.39, "rev-vdW-DF2": 0.35, "optB88-vdW": 0.4, "spread": "0.05 eV (13%)"}, "top_eV": {"r²SCAN+rVV10": -1.48, "rev-vdW-DF2": -1.23, "optB88-vdW": -1.23, "spread": "0.25 eV (17%)"}, "reaction_energy_eV": {"r²SCAN+rVV10": -2.36, "rev-vdW-DF2": -2.08, "optB88-vdW": -2.09, "spread": "0.28 eV (12%)"}, "vibrations": "calculated", "log10_prefactor_per_second_at_400_C": 12.8, "notes_on_the_results": {"doubts": ["By r²SCAN+rVV10 at 400 °C its H could return within a second, so its rate holds only if that H is carried off.", "Its reaction energy is that of a lower form of the product, to which no way was calculated."]}}, "log10_rate_of_the_fastest_reaction_per_site_per_second": {"r²SCAN+rVV10": [5.3, 5.3, 5.2], "rev-vdW-DF2": [5.3, 5.3, 5.2], "optB88-vdW": [5.3, 5.3, 5.2], "spread": [0.0, 0.0, 0.0]}, "other_reactions": [{"equation": "SiMe₃(NMe₂) → SiMe₃* + NMe₂*", "r²SCAN+rVV10": {"top_eV": -0.77, "reaction_energy_eV": -2.11}, "notes_on_the_results": {"doubts": ["At 400 °C its product mostly falls back."]}}]}, "HfO₂": {"cell": "1.19 nm², 105 atoms before the gas, 1×1 k-points and 540 eV", "whole_molecule": {"held_by": "1 bond between its N and the face's Hf", "shortest_distances_Å": {"its N to the face's Hf": 2.73}, "its_most_stretched_bond": "Si–N, by 4%", "bader_charge_of_the_bound_molecule_e": 0.02, "binding_energy_eV": {"r²SCAN+rVV10": -1.17, "rev-vdW-DF2": -0.89, "optB88-vdW": -1.18, "HSE06-D3(BJ)": -1.27, "ωB97M-V": -1.31, "spread": "0.42 eV (36%)"}, "vibrations": "calculated", "desorption": {"log10_prefactor_per_second_at_400_C": 19.1, "log10_rate_constant_per_second": {"r²SCAN+rVV10": [9.3, 11.5, 12.9], "rev-vdW-DF2": [12.1, "at once", "at once"], "optB88-vdW": [9.3, 11.5, 12.8], "HSE06-D3(BJ)": [8.4, 10.8, 12.3], "ωB97M-V": [8.0, 10.5, 12.0], "spread": [4.1, null, null]}}}, "fastest_reaction_by_r²SCAN+rVV10_at_400_C": {"equation": "O–H* + SiMe₃(NMe₂) → O–SiMe₃* + HNMe₂", "sort": "exchange of its NMe₂ with the face's O–H", "lengths_at_its_top_Å": {"O–H, parting": 1.67, "H–N, forming": 1.04, "Si–O, forming": 1.85}, "barrier_eV": {"r²SCAN+rVV10": 0.76, "rev-vdW-DF2": 0.59, "optB88-vdW": 0.73, "HSE06-D3(BJ)": 0.84, "ωB97M-V": 0.98, "spread": "0.39 eV (51%)"}, "top_eV": {"r²SCAN+rVV10": -0.41, "rev-vdW-DF2": -0.29, "optB88-vdW": -0.45, "HSE06-D3(BJ)": -0.43, "ωB97M-V": -0.33, "spread": "0.16 eV (39%)"}, "reaction_energy_with_the_by_product_in_the_gas_eV": {"r²SCAN+rVV10": -0.96, "rev-vdW-DF2": -0.85, "optB88-vdW": -0.94, "HSE06-D3(BJ)": -1.02, "ωB97M-V": -0.95, "spread": "0.17 eV (18%)"}, "desorption_barrier_of_the_by_product_eV": {"r²SCAN+rVV10": 0.95, "rev-vdW-DF2": 0.84, "optB88-vdW": 1.01, "HSE06-D3(BJ)": 0.97, "ωB97M-V": 0.93, "spread": "0.17 eV (18%)"}, "vibrations": "calculated", "log10_prefactor_per_second_at_400_C": 11.7}, "log10_rate_of_the_fastest_reaction_per_site_per_second": {"r²SCAN+rVV10": [0.4, -0.3, -0.6], "rev-vdW-DF2": [-0.8, -1.1, -1.4], "optB88-vdW": [0.7, 0.0, -0.4], "HSE06-D3(BJ)": [0.5, -0.1, -0.5], "ωB97M-V": [-0.4, -0.9, -1.1], "spread": [1.5, 1.1, 1.0]}, "other_reactions": [{"equation": "SiMe₃(NMe₂) → SiMe₃* + NMe₂*, with further changes of bonds", "doubts": ["Some of these results are doubtful; see the notes after them."], "r²SCAN+rVV10": {"top_eV": 0.26, "reaction_energy_eV": -1.41}, "notes_on_the_results": {"doubts": ["Bonds other than its own changed too, and the energies include that.", "Its reaction energy is that of a lower form of the product, to which no way was calculated."]}}]}}, "inhibitor_layers": {"Ru(10-10)": {"form": "a layer of SiC₅H₁₄N from SiMe₃(NMe₂), held by C–Ru and N–Ru bonds (SiMe₃(NMe₂) → SiC₅H₁₄N* + ½ H₂)", "doubts": ["Some of these results are doubtful; see the notes after them."], "molecules_in_the_cell": 2, "molecules_per_nm2": 2.2, "height_Å": 5.8, "bonds_to_the_face": {"C–Ru": {"for_each_molecule": 1.0, "mean_Å": 2.13}, "N–Ru": {"for_each_molecule": 0.5, "mean_Å": 2.24}}, "share_of_the_face_hidden_from_above": 0.79, "widest_opening_from_above_Å": 3.9, "widest_opening_with_one_missing_Å": 4.4, "energy_of_adding_the_first_eV": {"r²SCAN+rVV10": -1.75, "rev-vdW-DF2": -1.53, "optB88-vdW": -1.42, "spread": "0.33 eV (19%)"}, "loss_by_heat": {"equation": "C₅H₁₄NSi* → CH₂* + C₄H₁₂NSi*", "doubts": ["Only the scission of one of each molecule's Si–C bonds was searched. Its other bonds may part far sooner.", "Some of these results are doubtful; see the notes after them."], "top_eV": {"r²SCAN+rVV10": 0.27, "rev-vdW-DF2": 0.23, "optB88-vdW": 0.28, "spread": "0.05 eV (19%)"}, "reaction_energy_eV": {"r²SCAN+rVV10": -0.29, "rev-vdW-DF2": -0.29, "optB88-vdW": -0.24, "spread": "0.05 eV (17%)"}, "vibrations": "calculated and estimated", "log10_rate_of_crossing_its_top_per_molecule_per_second": {"r²SCAN+rVV10": [9.9, 10.5, 10.8], "rev-vdW-DF2": [10.3, 10.8, 11.1], "optB88-vdW": [9.8, 10.4, 10.8], "spread": [0.5, 0.4, 0.3]}, "notes_on_the_results": {"doubts": ["By r²SCAN+rVV10 at 400 °C its product mostly falls back, so its rate of crossing is an upper limit on its decomposing by this path.", "In C₅H₁₄NSi* → CH₂* + C₄H₁₂NSi* nothing was followed to the gas. Its products lie where the path ended, which may be far above their lowest places. So the molecule may decompose nearly as fast as it crosses that top."]}}, "notes_on_the_results": {"doubts": ["The program warned of the cell with 3 molecules (density in vacuum, unconfirmed state)."]}}, "HfO₂": {"height_Å": 3.5, "bonds_to_the_face": {"Si–O": {"for_each_molecule": 1.0, "mean_Å": 1.66}}, "share_of_the_face_hidden_from_above": 0.76, "widest_opening_from_above_Å": 3.5, "widest_opening_with_one_missing_Å": 5.1, "face's_protons_left_in_the_cell": {"O–H": 5}, "energy_of_adding_the_first_eV": {"r²SCAN+rVV10": -1.02, "rev-vdW-DF2": -0.89, "optB88-vdW": -1.01, "HSE06-D3(BJ)": -1.08, "ωB97M-V": -1.03, "spread": "0.19 eV (19%)"}, "loss_by_heat": {"equation": "C₃H₉OSi* + H* → C₃H₁₀OSi", "top_eV": {"r²SCAN+rVV10": 0.8, "rev-vdW-DF2": 0.73, "optB88-vdW": 0.74, "HSE06-D3(BJ)": 0.8, "ωB97M-V": 0.88, "spread": "0.15 eV (19%)"}, "note": "In r²SCAN+rVV10 its top is crossed far faster than this, and the rate is set by the escape of what leaves.", "reaction_energy_with_the_by_product_adsorbed_eV": {"r²SCAN+rVV10": 0.79, "rev-vdW-DF2": 0.72, "optB88-vdW": 0.72, "HSE06-D3(BJ)": 0.78, "ωB97M-V": 0.82, "spread": "0.10 eV (13%)"}, "reaction_energy_with_the_by_product_in_the_gas_eV": {"r²SCAN+rVV10": 2.28, "rev-vdW-DF2": 2.02, "optB88-vdW": 2.25, "HSE06-D3(BJ)": 2.31, "ωB97M-V": 2.36, "spread": "0.34 eV (15%)"}, "vibrations": "calculated", "log10_rate_per_molecule_per_second": {"r²SCAN+rVV10": [-2.8, 1.8, 4.7], "rev-vdW-DF2": [-0.3, 3.8, 6.3], "optB88-vdW": [2.0, 4.9], "HSE06-D3(BJ)": [-3.1, 1.6, 4.5], "ωB97M-V": [-3.6, 1.2, 4.2]}}, "loss_by_H₂": {"equation": "C₃H₉OSi* + H₂ → C₃H₁₀OSi + H*", "top_eV": {"r²SCAN+rVV10": 1.52, "rev-vdW-DF2": 1.53, "optB88-vdW": 1.58, "HSE06-D3(BJ)": 1.52, "ωB97M-V": 1.61, "spread": "0.09 eV (6%)"}, "reaction_energy_with_the_by_product_in_the_gas_eV": {"r²SCAN+rVV10": 2.01, "rev-vdW-DF2": 1.93, "optB88-vdW": 2.15, "HSE06-D3(BJ)": 1.98, "ωB97M-V": 1.98, "spread": "0.22 eV (11%)"}, "vibrations": "calculated", "log10_rate_per_molecule_per_second": {"r²SCAN+rVV10": [-12.2, -8.9, -6.7], "rev-vdW-DF2": [-12.3, -8.9, -6.8], "optB88-vdW": [-12.9, -9.3, -7.1], "HSE06-D3(BJ)": [-12.2, -8.8, -6.7], "ωB97M-V": [-13.1, -9.6, -7.3], "spread": [0.9, 0.8, 0.6]}}}}, "precursor_on_a_full_layer": {"Ru(10-10)": {"note": "These take the layer as given, though r²SCAN+rVV10 doesn't show it to stay at 250 or 400 or 550 °C.", "cell": "0.92 nm², with 106 atoms in the slab and its layer, 3×3 k-points and a cutoff of 540 eV", "not_searched": ["No further reaction was searched, since in the learned potential the precursor reacts freely with the face itself."], "whole_molecule": {"held_by": "bonding of its Mo to the face's Ru, bonding of its O to the face's Ru and bonding of its Cl to the face's Ru", "shortest_distances_Å": {"its O to the face's Ru": 1.98, "its Mo to the face's Ru": 2.5}, "height_of_its_Mo_above_the_undisturbed_layer's_highest_heavy_atom_Å": -3.7, "bader_charge_of_the_bound_molecule_e": -1.14, "binding_energy_eV": {"r²SCAN+rVV10": -3.83, "rev-vdW-DF2": -3.4, "optB88-vdW": -3.46, "spread": "0.43 eV (11%)"}, "vibrations": "estimated", "desorption": {"log10_prefactor_per_second_at_400_C": 17.4, "log10_rate_constant_per_second": {"r²SCAN+rVV10": [-18.4, -10.4, -5.4], "rev-vdW-DF2": [-14.2, -7.2, -2.7], "optB88-vdW": [-14.8, -7.6, -3.1], "spread": [4.2, 3.2, 2.7]}}}, "fastest_reaction_by_r²SCAN+rVV10_at_400_C": {"equation": "MoO₂Cl₂ → MoO₂Cl* + Cl*", "doubts": ["Some of these results are doubtful; see the notes after them."], "sort": "scission of its Mo–Cl bond", "lengths_at_its_top_Å": {"Mo–Cl, parting": 3.14}, "barrier_eV": {"r²SCAN+rVV10": 0.28, "rev-vdW-DF2": 0.22, "optB88-vdW": 0.15, "spread": "0.13 eV (46%)"}, "top_eV": {"r²SCAN+rVV10": -3.55, "rev-vdW-DF2": -3.18, "optB88-vdW": -3.31, "spread": "0.37 eV (10%)"}, "vibrations": "from the clean face and estimated", "log10_prefactor_per_second_at_400_C": 13.2, "notes_on_the_results": {"doubts": ["By r²SCAN+rVV10 at 400 °C its product mostly falls back, so its rate rests on the assumed further step, and would be higher if that is quicker."]}}, "log10_rate_of_the_fastest_reaction_per_site_per_second": {"r²SCAN+rVV10": [0.1, 0.0, 0.0], "rev-vdW-DF2": [0.6, 0.5, 0.4], "optB88-vdW": [0.8, 0.6, 0.5], "spread": [0.7, 0.6, 0.5]}}, "HfO₂": {"note": "These take the layer as given, though r²SCAN+rVV10 doesn't show it to stay at 400 or 550 °C.", "cell": "1.19 nm², with 141 atoms in the slab and its layer, 1×1 k-points and a cutoff of 540 eV", "not_searched": ["The clean face's reaction O–H* + MoO₂Cl₂ → O–MoOCl₂(OH)* wasn't searched here."], "whole_molecule": {"held_by": "bonding of its Mo to the face's O and hydrogen bonding of its O to the face's H", "shortest_distances_Å": {"its O to the face's H": 1.75, "its Mo to the face's O": 2.07}, "height_of_its_Mo_above_the_undisturbed_layer's_highest_heavy_atom_Å": -3.2, "bader_charge_of_the_bound_molecule_e": -0.25, "binding_energy_eV": {"r²SCAN+rVV10": -1.19, "rev-vdW-DF2": -0.83, "optB88-vdW": -1.09, "HSE06-D3(BJ)": -1.43, "spread": "0.60 eV (50%)"}, "vibrations": "estimated", "desorption": {"log10_prefactor_per_second_at_400_C": 17.8, "log10_rate_constant_per_second": {"r²SCAN+rVV10": [6.8, 9.2, 10.8], "rev-vdW-DF2": [10.3, 12.0, 13.0], "optB88-vdW": [7.7, 10.0, 11.4], "HSE06-D3(BJ)": [4.5, 7.5, 9.4], "spread": [5.8, 4.5, 3.6]}}}, "fastest_reaction_by_r²SCAN+rVV10_at_400_C": {"equation": "O–H* + MoO₂Cl₂ → O–MoO₂Cl* + HCl", "doubts": ["Some of these results are doubtful; see the notes after them."], "sort": "exchange of its Cl with the face's O–H", "lengths_at_its_top_Å": {"O–H, parting": 2.22, "H–Cl, forming": 1.3, "Mo–O, forming": 1.89}, "barrier_eV": {"r²SCAN+rVV10": 0.88, "rev-vdW-DF2": 0.82, "optB88-vdW": 0.8, "HSE06-D3(BJ)": 0.85, "spread": "0.08 eV (9%)"}, "top_eV": {"r²SCAN+rVV10": -0.32, "rev-vdW-DF2": -0.01, "optB88-vdW": -0.29, "HSE06-D3(BJ)": -0.58, "spread": "0.57 eV (178%)"}, "reaction_energy_with_the_by_product_in_the_gas_eV": {"r²SCAN+rVV10": -0.33, "rev-vdW-DF2": -0.16, "optB88-vdW": -0.36, "HSE06-D3(BJ)": -0.64, "spread": "0.48 eV (145%)"}, "vibrations": "calculated and from the clean face and estimated", "log10_prefactor_per_second_at_400_C": 13.2, "notes_on_the_results": {"doubts": ["Its saddle wasn't followed down to the reactants and the products.", "In the learned potential its products didn't keep the equation's bonds while they lay together on the surface, so only their energy apart is given.", "Other bonds changed too, or an inhibitor was pushed up, and the energies include that."]}}, "log10_rate_of_the_fastest_reaction_per_site_per_second": {"r²SCAN+rVV10": [2.2, 1.5, 1.2], "rev-vdW-DF2": [-0.8, -0.8, -0.7], "optB88-vdW": [1.9, 1.3, 1.0], "HSE06-D3(BJ)": [4.0, 3.4, 2.7], "spread": [4.8, 4.2, 3.4]}, "other_reactions": [{"equation": "MoO₂Cl₂ → MoO₂Cl* + Cl*", "doubts": ["Some of these results are doubtful; see the notes after them."], "r²SCAN+rVV10": {"top_eV": 0.03}, "notes_on_the_results": {"doubts": ["At 400 °C its product mostly falls back.", "Other bonds changed too, or an inhibitor was pushed up, and the energies include that."]}}, {"equation": "O–[C₃H₉Si]* + MoO₂Cl₂ → O–MoOCl₂(O[C₃H₉Si])*, where the inhibitor's group is in square brackets", "doubts": ["Some of these results are doubtful; see the notes after them."], "r²SCAN+rVV10": {"top_eV": 0.26}, "notes_on_the_results": {"doubts": ["At 400 °C its product mostly falls back.", "Its saddle wasn't followed down to the reactants and the products."]}}]}}, "precursor_on_a_layer_with_one_molecule_missing": {"Ru(10-10)": {"note": "These take the layer as given, though r²SCAN+rVV10 doesn't show it to stay at 250 or 400 or 550 °C.", "cell": "0.92 nm², with 85 atoms in the slab and its layer, 3×3 k-points and a cutoff of 540 eV", "not_searched": ["No further reaction was searched, since in the learned potential the precursor reacts freely with the face itself."], "whole_molecule": {"held_by": "bonding of its Mo to the face's Ru, bonding of its O to the face's Ru and bonding of its Cl to the face's Ru", "shortest_distances_Å": {"its O to the face's Ru": 1.97, "its Mo to the face's Ru": 2.53}, "height_of_its_Mo_above_the_undisturbed_layer's_highest_heavy_atom_Å": -2.9, "bader_charge_of_the_bound_molecule_e": -1.07, "binding_energy_eV": {"r²SCAN+rVV10": -4.07, "rev-vdW-DF2": -3.65, "optB88-vdW": -3.66, "spread": "0.42 eV (10%)"}, "vibrations": "estimated", "desorption": {"log10_prefactor_per_second_at_400_C": 17.4, "log10_rate_constant_per_second": {"r²SCAN+rVV10": [-20.7, -12.2, -6.8], "rev-vdW-DF2": [-16.7, -9.1, -4.3], "optB88-vdW": [-16.7, -9.1, -4.3], "spread": [4.0, 3.1, 2.5]}}}, "fastest_reaction_by_r²SCAN+rVV10_at_400_C": {"equation": "MoO₂Cl₂ → MoO₂Cl* + Cl*", "doubts": ["Some of these results are doubtful; see the notes after them."], "sort": "scission of its Mo–Cl bond", "lengths_at_its_top_Å": {"Mo–Cl, parting": 2.98}, "barrier_eV": "Its top lies below the bound state that is given.", "top_eV": {"r²SCAN+rVV10": -4.12, "rev-vdW-DF2": -3.72, "optB88-vdW": -3.76, "spread": "0.40 eV (10%)"}, "reaction_energy_eV": {"r²SCAN+rVV10": -4.57, "rev-vdW-DF2": -4.15, "optB88-vdW": -4.16, "spread": "0.42 eV (9%)"}, "vibrations": "from the clean face and estimated", "log10_prefactor_per_second_at_400_C": 13.2, "notes_on_the_results": {"doubts": ["By r²SCAN+rVV10 at 400 °C its product mostly falls back, so its rate rests on the assumed further step, and would be higher if that is quicker, as when its parts move apart on the metal or one of them desorbs."]}}, "log10_rate_of_the_fastest_reaction_per_site_per_second": {"r²SCAN+rVV10": [4.1, 3.6, 3.0], "rev-vdW-DF2": [4.1, 3.6, 3.0], "optB88-vdW": [4.1, 3.6, 3.1], "spread": [0.0, 0.0, 0.1]}, "other_reactions": [{"equation": "MoO₂Cl₂ → its products* (Mo–Cl parted)", "doubts": ["Some of these results are doubtful; see the notes after them."], "r²SCAN+rVV10": {"reaction_energy_eV": -3.91}, "notes_on_the_results": {"doubts": ["No barrier was found.", "At 400 °C its product mostly falls back.", "That nothing hinders its way from the gas is the learned potential's finding alone."]}}]}, "HfO₂": {"note": "These take the layer as given, though r²SCAN+rVV10 doesn't show it to stay at 400 or 550 °C.", "cell": "1.19 nm², with 129 atoms in the slab and its layer, 1×1 k-points and a cutoff of 540 eV", "doubts": ["Some of these results are doubtful; see the notes after them."], "not_searched": ["The clean face's reaction O–H* + MoO₂Cl₂ → O–MoOCl₂(OH)* wasn't searched here."], "whole_molecule": {"held_by": "bonding of its Mo to the face's O, bonding of its O to the face's Hf and hydrogen bonding of its Cl to the face's H", "shortest_distances_Å": {"its Mo to the face's O": 2.08, "its O to the face's Hf": 2.37}, "height_of_its_Mo_above_the_undisturbed_layer's_highest_heavy_atom_Å": -3.4, "bader_charge_of_the_bound_molecule_e": -0.22, "binding_energy_eV": {"r²SCAN+rVV10": -1.61, "rev-vdW-DF2": -1.21, "optB88-vdW": -1.47, "HSE06-D3(BJ)": -1.74, "spread": "0.53 eV (33%)"}, "vibrations": "estimated", "desorption": {"log10_prefactor_per_second_at_400_C": 18.7, "log10_rate_constant_per_second": {"r²SCAN+rVV10": [3.4, 6.8, 9.0], "rev-vdW-DF2": [7.2, 9.8, 11.4], "optB88-vdW": [4.7, 7.8, 9.8], "HSE06-D3(BJ)": [2.1, 5.8, 8.1], "spread": [5.1, 4.0, 3.3]}}}, "fastest_reaction_by_r²SCAN+rVV10_at_400_C": {"equation": "O–H* + MoO₂Cl₂ → O–MoO₂Cl* + HCl", "sort": "exchange of its Cl with the face's O–H", "lengths_at_its_top_Å": {"O–H, parting": 1.11, "H–Cl, forming": 1.7, "Mo–O, forming": 1.92}, "barrier_eV": {"r²SCAN+rVV10": 0.75, "rev-vdW-DF2": 0.68, "optB88-vdW": 0.69, "HSE06-D3(BJ)": 0.73, "spread": "0.07 eV (9%)"}, "top_eV": {"r²SCAN+rVV10": -0.85, "rev-vdW-DF2": -0.54, "optB88-vdW": -0.78, "HSE06-D3(BJ)": -1.02, "spread": "0.48 eV (56%)"}, "reaction_energy_with_the_by_product_in_the_gas_eV": {"r²SCAN+rVV10": -0.74, "rev-vdW-DF2": -0.57, "optB88-vdW": -0.72, "HSE06-D3(BJ)": -0.94, "spread": "0.37 eV (50%)"}, "desorption_barrier_of_the_by_product_eV": {"r²SCAN+rVV10": 0.41, "rev-vdW-DF2": 0.37, "optB88-vdW": 0.47, "HSE06-D3(BJ)": 0.44, "spread": "0.10 eV (24%)"}, "vibrations": "calculated and from the clean face and estimated", "log10_prefactor_per_second_at_400_C": 13.2}, "log10_rate_of_the_fastest_reaction_per_site_per_second": {"r²SCAN+rVV10": [4.2, 4.1, 3.6], "rev-vdW-DF2": [3.6, 2.5, 1.8], "optB88-vdW": [4.2, 3.9, 3.2], "HSE06-D3(BJ)": [4.2, 4.2, 4.0], "spread": [0.6, 1.7, 2.2]}, "other_reactions": [{"equation": "MoO₂Cl₂ → MoO₂Cl* + Cl*", "doubts": ["Some of these results are doubtful; see the notes after them."], "notes_on_the_results": {"doubts": ["Its top is a constrained structure, and no saddle.", "At 400 °C its product mostly falls back.", "No top was located before its product, and none is given. A constrained structure beyond that product stands in for one in its rates, which would be about the same without it.", "Other bonds changed too, or an inhibitor was pushed up, and the energies include that."]}}, {"equation": "O–[C₃H₉Si]* + MoO₂Cl₂ → O–MoOCl₂(O[C₃H₉Si])*, where the inhibitor's group is in square brackets", "r²SCAN+rVV10": {"top_eV": 0.53, "reaction_energy_eV": -1.46}}], "notes_on_the_results": {"doubts": ["D3's coefficients for Mo switch near these structures, by a step of about 0.12 eV for each such atom, so HSE06-D3(BJ)'s values are less sure."]}}}, "comparison": {"about": "These are calculated steps on ideal slabs, and no forecast of whether or where a film grows, even where the methods agree. A rule that we built on such steps called 22 of 50 published cases of selective deposition rightly (44%), where always saying “no selectivity” gets 25. What follows comes from the same states as the rates above. The precursor's uptake is how often an empty site gains it for at least a second. Where the bound molecule stays that long, every collision is assumed to count, less any that a calculated saddle before that state turns back. Otherwise it's the collisions times the chance of its likeliest reaction that leaves its central atom there. It has a range where a product can fall back or carry that atom off, or where the whole molecule, if it ignored its neighbours, would fill most sites but leaves within a second, as the further step that uses that state up takes a second or no time. Where r²SCAN+rVV10 has a by-product leave within that second, its calculated exit is the further step, and gives no range. By our own criterion the inhibitor stays where a lone molecule takes the layer's form within 100 s at 100 Pa, and then can't return to the gas within a second. A form that loses an H to a metal, or an acidic one to a bare metallic nitride's N or a metal's adsorbed O (whose hop to the metal is assumed), stays instead unless it's over 0.2 eV uphill in free energy, with that H adsorbed or gone as H₂ at 0.1 Pa, and always where we lack the H's energy. The layer is then taken to be complete, unless heat removes one of its molecules, or takes one over the top of a scission on a metal (other than a β hydrogen's), within a second, which may only thin it, and the precursor then has no rate. Nor has it where a form that wouldn't last crosses such a top, or loses one of two fragments other than H, sooner than it returns to the gas. Otherwise, where no form stays the surface is taken to be clean, though a few molecules may still break there, and where only another form does, whose layer wasn't calculated, the precursor has no rate. A layer is full by our own cut-off on what a further molecule gains, and a missing molecule's site is as it was before the inhibitor came. Further bonds, cross-links and reactions of a molecule's leftover ligands are left out, and only a few sorts of loss were searched. A form that has given off a by-product is assumed not to return, though on a hydroxylated oxide it might, by taking a neighbouring OH's proton.", "the_inhibitor's_fate": {"Ru(10-10)": {"note": "These leave out a possible way of decomposing, which wasn't searched.", "r²SCAN+rVV10": ["thins or decomposes", "thins or decomposes", "thins or decomposes"], "rev-vdW-DF2": ["thins or decomposes", "thins or decomposes", "thins or decomposes"], "optB88-vdW": ["thins or decomposes", "thins or decomposes", "thins or decomposes"]}, "HfO₂": {"r²SCAN+rVV10": ["stays", "thins or decomposes", "thins or decomposes"], "rev-vdW-DF2": ["stays", "thins or decomposes", "thins or decomposes"], "optB88-vdW": ["stays", "thins or decomposes", "thins or decomposes"], "HSE06-D3(BJ)": ["stays", "thins or decomposes", "thins or decomposes"], "ωB97M-V": ["stays", "thins or decomposes", "thins or decomposes"]}}, "log10_of_the_precursor's_uptake_on_Ru(10-10)_over_that_on_HfO₂": {"without the inhibitor": {"r²SCAN+rVV10": [0.0, 0.0, 0.0], "rev-vdW-DF2": [0.0, 0.0, 0.1], "optB88-vdW": [0.0, 0.0, 0.0], "spread": [0.0, 0.0, 0.1]}}, "at_400_C": {"the inhibitor": "By r²SCAN+rVV10, on Ru(10-10) the inhibitor thins or decomposes, and on HfO₂ it thins or decomposes. On Ru(10-10) the layer's form lasts only if the H that it loses is carried off. On Ru(10-10) heat breaks up a better-held molecule of the layer in very roughly 10^-10 s (C₅H₁₄NSi* → CH₂* + C₄H₁₂NSi*, -0.3 eV), though its fragments may rejoin. What that leaves can differ from the calculated gap. On HfO₂ heat removes a better-held molecule of the layer in about 10^-2 s (C₃H₉OSi* + H* → C₃H₁₀OSi, +2.3 eV). What that leaves can differ from the calculated gap.", "without the inhibitor": "By r²SCAN+rVV10, on Ru(10-10) the precursor binds by 4.8 eV and stays, and is assumed to be taken up at every collision, which is an upper limit, as any barrier on its way in is left out. On HfO₂ the precursor is taken up by reacting (O–H* + MoO₂Cl₂ → O–MoO₂Cl* + HCl), at very roughly 10^4 s⁻¹. On HfO₂ the top is approximate, so the rate is rough. Its calculated uptake is within tenfold on the two by all 3 methods. It's over 1 s⁻¹ on both by all 3 methods."}}}